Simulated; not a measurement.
{"formula": "Ca2RhPtN", "space_group": "P4/mmm", "property": "plasma frequency and Fermi velocity", "method": {"name": "r²SCAN", "program": "The DFT code and BoltzTraP2 26.3.1", "known_error": "In our tests on 28 metals, its plasma frequencies missed the measured ones by 13% in the median and were mostly too high, most of all in the magnets Fe and FeSn, at 1.7 and 2.6 times the measured."}, "notes": ["BoltzTraP2 interpolated the bands from 1365 irreducible k-points. The sums over the Fermi surface are at 300 K, without spin–orbit coupling. The plasma frequency is Drude's, unscreened. All electrons are taken to have one mean free path λ, which isn't calculated. Correlations that make electrons heavier are left out."], "structure": {"cell": {"a": 4.958, "c": 3.722}, "sites": [["Ca", "2e", 0, 0.5, 0.5], ["Rh", "1a", 0, 0, 0], ["Pt", "1c", 0.5, 0.5, 0], ["N", "1b", 0, 0, 0.5]], "relaxed_in": "r²SCAN", "starting_structure": "a calculated one from the Alexandria database"}, "values": {"plasma_frequency_eV": 4.47, "rms_fermi_velocity_1e5_m_per_s": 5.54, "resistivity_times_mean_free_path_1e-16_ohm_m2": 14.8, "lowest_plasma_frequency_eV": 2.95, "highest_plasma_frequency_eV": 6.52, "resistivity_times_mean_free_path_along_best_axis_1e-16_ohm_m2": 7.8, "resistivity_times_mean_free_path_along_worst_axis_1e-16_ohm_m2": 26.9}, "ground_state": {"method": "r²SCAN", "program": "dft", "energy_above_hull_meV_per_atom": 86, "magnetic_order": "none"}, "notes_on_the_results": {"notes": ["The plasma frequency is 2.95 eV in the ab plane and 6.52 along c, with a root mean square of 4.47. On their own k-mesh, these sums have 0.46 states per eV and atom at the Fermi level.", "The resistivity times λ is 26.9 × 10⁻¹⁶ Ω m² in the ab plane and 7.80 along c, with a harmonic mean of 14.8."]}, "run_times": {"this_property": ["r²SCAN single point with band energies, 5 runs (5 atoms, 448 k-points): from 12 s (bands at 320 k-points) to 17 s (bands at 210 k-points) on 4 vCPUs, summing to 74 s.", "r²SCAN single point with band energies, 2 runs (5 atoms, 448 k-points): 9 s (bands at 1,365 k-points) and 15 s (bands at 504 k-points) on 16 vCPUs.", "BoltzTraP2, band interpolation and Boltzmann transport, 4 runs (5 atoms, 6 bands): from 7 s (90 irreducible k-points) to 19 s (1,365 irreducible k-points) on 4 vCPUs (Intel Xeon), summing to 41 s.", "Together these used 14 vCPU-minutes."]}}